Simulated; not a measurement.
{"material": "amorphous As₂₉Ga₁₈S₅₃", "nominal_atomic_percent": {"As": 29.0, "Ga": 18.0, "S": 53.0}, "how_its_cells_were_made": "A learned potential (a NEP) cooled 6 melts of about 100 atoms (starting temperature 1200 K) at 0.7 K/ps, under 0.3 GPa, and another, PET-MAD, annealed them. VASP, in r²SCAN+rVV10 without spin, then relaxed each glass's atoms and volume at 0 K. The melts were cooled under a load, which was chosen to bring six trial glasses near their measured densities. So fast a quench leaves more disorder than a real glass has, and the composition may really crystallise or unmix.", "cell": "Number 3 of 6. One cell's values scatter about the glass's.", "atoms_in_the_cell": {"As": 28, "Ga": 18, "S": 52}, "structure": {"method": "A learned potential's quench, last relaxed in r²SCAN+rVV10 by our DFT code.", "cubic_cell_side_angstrom": 13.424, "positions_angstrom": {"As": [[6.77, 8.1, 10.05], [2.88, 3.6, 3.05], [7.39, 5.64, 9.91], [3.84, 0.89, 0.66], [3.38, 11.91, 12.02], [4.83, 9.31, 8.06], [6.1, 13.17, 0.02], [6.48, 13.32, 10.99], [10.26, 13.36, 4.04], [12.66, 4.22, 1.36], [6.55, 10.2, 4.63], [12.79, 5.42, 12.45], [7.11, 4.72, 1.98], [8.56, 10.9, 2.0], [9.55, 10.09, 8.38], [5.37, 6.22, 3.03], [13.03, 8.3, 2.3], [9.07, 9.01, 10.61], [4.13, 0.64, 10.89], [13.05, 8.63, 8.71], [6.37, 2.97, 4.6], [4.46, 4.66, 4.71], [7.09, 10.1, 7.16], [9.83, 4.95, 8.11], [10.47, 5.71, 5.73], [1.65, 9.85, 1.86], [4.85, 2.15, 2.47], [1.36, 12.14, 0.9]], "Ga": [[7.26, 13.33, 6.04], [9.79, 5.93, 0.65], [9.67, 0.99, 11.2], [10.52, 11.23, 12.75], [12.42, 1.42, 12.43], [4.31, 6.21, 11.46], [8.4, 7.96, 2.97], [9.99, 2.94, 3.22], [2.61, 6.91, 7.8], [2.35, 11.49, 8.66], [0.34, 11.06, 4.37], [12.46, 12.04, 10.17], [11.35, 1.93, 8.9], [2.11, 6.89, 0.71], [13.41, 4.45, 7.28], [1.46, 5.0, 9.74], [0.34, 0.77, 4.02], [1.32, 1.67, 9.6]], "S": [[2.11, 2.1, 4.55], [6.19, 12.33, 4.29], [3.5, 5.32, 13.37], [7.32, 9.14, 1.37], [4.61, 7.41, 6.9], [13.34, 2.06, 7.83], [9.02, 4.35, 4.7], [3.1, 0.32, 8.81], [10.6, 13.2, 9.4], [12.43, 9.25, 4.28], [11.19, 2.8, 11.06], [3.24, 8.89, 0.74], [8.64, 1.14, 2.99], [8.86, 10.02, 4.18], [11.64, 1.8, 4.38], [0.05, 11.1, 8.35], [3.45, 10.65, 6.89], [1.17, 6.7, 2.81], [5.96, 1.81, 6.37], [2.27, 4.64, 7.48], [0.85, 8.09, 6.95], [2.01, 3.26, 10.97], [10.62, 10.32, 1.37], [8.53, 10.91, 11.66], [7.56, 5.93, 0.21], [9.5, 13.15, 6.13], [10.72, 6.23, 12.09], [6.0, 3.14, 0.85], [0.45, 0.15, 11.16], [7.63, 1.84, 10.89], [0.19, 2.29, 0.71], [5.27, 11.15, 12.98], [11.04, 8.62, 7.49], [2.49, 7.0, 10.15], [5.68, 8.01, 11.93], [12.74, 5.49, 9.17], [2.96, 10.35, 10.52], [2.44, 10.29, 3.85], [10.55, 0.14, 13.13], [13.18, 12.53, 2.49], [10.44, 3.65, 1.07], [0.31, 7.4, 12.84], [7.68, 5.58, 7.68], [5.39, 4.71, 10.13], [12.22, 10.38, 11.6], [10.34, 6.91, 2.59], [12.49, 4.84, 5.28], [9.63, 2.76, 7.75], [6.75, 12.12, 7.94], [6.96, 6.97, 4.43], [0.24, 12.79, 5.77], [3.18, 12.72, 2.08]]}}, "density": {"method": "The volume that VASP's r²SCAN+rVV10 gave after the learned potential's quench.", "known_error": "It was about 4% under the measured density in 32 chalcogenide glasses and films.", "g_per_cm3": 3.45}, "thermal_conductivity": {"method": "Calculated by the harmonic theory of Allen and Feldman, in r²SCAN+rVV10 without spin, by our plane-wave PAW DFT code. That relaxed the cell's atoms again at its volume, to 0.003 eV/Å, and found its force constants by perturbation theory, at 420 eV and Γ. They were interpolated to 4×4×4 wavevectors. The long-ranged forces of the Born charges are left out in this cell, where the filled and empty levels at that k-point, which may be a defect's, lie within 0.5 eV, and the levels there are smeared by 0.05 eV. A mode's diffusivity sums its couplings to the others by the heat flux, and we gave that sum's delta function a Gaussian's standard deviation of 0.57 meV, which is four spacings of the lower half of the modes. The modes have Bose–Einstein statistics, and the structure is frozen at every temperature. Anharmonicity, the long free paths of sound waves, any electrons' heat and a film's interfaces are left out.", "known_error": "It usually reads low, and it failed its check on changes. For about 35 chalcogenide glasses and films at room temperature, it gave a median of about 0.75 of the measured value, and 0.6 to 1.15 for eight in ten. Most bulk selenides read about 0.7, as did Ge₂Sb₂Te₅, the best-measured film, while one laboratory's films and two Te-rich glasses mostly read high. It followed the changes among bulk Ge–Ga–Se glasses, but among like tellurides it did worse than assuming none. Other temperatures are unchecked, and many such glasses soften or crystallise below 600 K.", "at_300_k_w_per_m_k": 0.218, "along_x_y_and_z_at_300_k_w_per_m_k": [0.245, 0.243, 0.166], "by_temperature_w_per_m_k": {"100 K": 0.183, "150 K": 0.201, "200 K": 0.21, "250 K": 0.215, "300 K": 0.218, "400 K": 0.221, "500 K": 0.222, "600 K": 0.223}}, "run_times": ["r²SCAN+rVV10 relaxation, perturbation theory and Allen–Feldman sums in our DFT code (98 atoms): 756 s on 16 vCPUs (AMD EPYC)."]}